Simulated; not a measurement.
{"defect": "one of the stack's own Si–Si bonds", "passivant": "H", "place": "0.7 Å into the Si₀.₂₅Ge₀.₇₅ from interface 2, relaxed Si₀.₂₅Ge₀.₇₅(001) under SiO₂", "stack": "SiO₂ on relaxed Si₀.₂₅Ge₀.₇₅(001)", "series": ["the passivants of one bond (at Si2–Si7, one of the stack's own Si–Si bonds) in a stack of SiO₂ on relaxed Si₀.₂₅Ge₀.₇₅(001), by the passivant"], "model": "The clean cell has 212 atoms and is 11.2 × 11.2 Å in the plane. It repeats 18 Å of Si₀.₂₅Ge₀.₇₅ and 12 Å of amorphous SiO₂, with no vacuum. In the plane the Si₀.₂₅Ge₀.₇₅ has r²SCAN's lattice constant (a = 5.611 Å). The alloy is ordered, but its atoms that bond to the film's anions are all Si, and those that bear H are Ge. Its band edges are those of a 16-atom cell of another order, which in r²SCAN lay within 0.06 eV (about 10% of the gap) of the mean of six random 64-atom ones. The film is one small, fully bonded network of about 2.2 g/cm³, which stands in for the glass. The channel's atoms with one, two and three bonds to O number 5, 2 and 1 at interface 1, and 4, 3 and 2 at interface 2. The cell has the bonds of a model of SiO₂ on relaxed Si₀.₅Ge₀.₅(001). That is one of 48 networks that were annealed by switching bonds under a model of springs, with four H atoms on chosen sorts of site. The learned potential PET-MAD relaxed the lowest, and r²SCAN chose among eight for a low energy, a clean gap, a small field in the channel and a usual density. The cell was aged until 47 anneals and pushes with PET-MAD proposed nothing that r²SCAN put 0.01 eV lower. r²SCAN then relaxed its atoms and its period. A real interface has many local structures, and this is only one. The alloy's order has two planes of pure Ge and two of half Ge in turn, which a trend with depth will follow.", "method": "Plane-wave PAW DFT in our DFT code, with waves that fade out about a cutoff of 510 eV and end at 561, the one k-point (¼, ¼, ¼) and 0.01 eV of Gaussian smearing. The meta-GGA r²SCAN and the screened hybrid HSE06 each relaxed all the atoms, at a fixed lattice. The learned potential PET-MAD, which knows no charge, relaxed 44 starts of the bare defect and 50 with the passivant, and proposed their forms. Rough neutral single points, and then the relaxed states' orbitals, suggested which charges could be stable with the Fermi level between about -1.6 and 2.5 eV on HSE06's scale below. No charge past ±4 was tried, nor past ±2 in a cell that differs from the clean one only by an O atom or an added H. r²SCAN relaxed the likeliest forms, and any that were built by rule, with the charge +2, +1, 0, −1 or −2 when bare and +1, 0 or −1 with the passivant. In each charge that the bare defect or the passivated one held, it also relaxed any new form among the lowest two that another learned potential found from those forms and 32 or more distortions. For the bare and the passivated defect that search had two rounds, whose starts and forms are counted together, repeats included. The second had more and other distortions, and handed up to twice as many forms to r²SCAN. HSE06 relaxed the lowest of them, and further starts. Each charge's lowest state was then solved again with a free spin and a search for lower electronic states. A charge counts only if it stays at the defect, and its periodic images are removed by this study's own solution of Komsa and Pasquarello's model for layered dielectrics. The single points are only of the charges that HSE06 holds. So small a cell can't show a shallow level. A layer's band edges are calculated apart, in the same functional on a k-mesh, and lined up by the potential at its inner atoms. They are the bulk material's, and lack a thin layer's confinement, though a monolayer's are those of the lone sheet. A crystal's have r²SCAN's shift from spin–orbit coupling, which nothing else has, and a glass's lie in the tails of its bands. No energy has vibrations or temperature.", "known_errors": "Against 10 measured activation energies of H₂'s reaction with dangling bonds and of the H's loss, with zero-point terms, HSE06 was 0.35 eV off on average (16% of their size). That missed our marks, but beat predicting no change between like cases. The others' mean misses were: HISS 0.36 eV (17%), r²SCAN 0.39 eV (18%). At the Si and Ge of a channel, its barriers counted from H₂ in the gas were on average 0.33 eV too low (21%), and its energies to free an H atom 0.48 eV too high (18%). Some of the measured barriers count from H₂ dissolved in the oxide, which could move that first error by 0.1 eV (6%) either way. Those are all in Si, SiGe, SiC or SiO₂, and no other material's, passivant's or step's energy was checked. r²SCAN's anharmonic X–H stretches were on average 2.6% from 12 measured ones, some of them on free surfaces. That failed our check, as it did no better between like cases than predicting no change. Against 10 measured levels of dangling bonds at Si and SiC under SiO₂, HSE06 was 0.58 eV off on average (28% of the gap). That failed our check, as it did no better between like cases than predicting no change. On Si its +1/0 levels were on average 0.31 eV too low (28%), and its 0/−1 levels 0.13 eV too high (12%). On SiC those of a C adatom over a second-layer C, which may not be the measured centre, were 2.01 eV too high (62%). Against 46 measured levels of main-group defects in bulk crystals, placed in the middle of such stacks' channels, HSE06 gave a value for 43, and was 0.13 eV off on average (7% of the gap). That missed our marks, but beat predicting no change between like cases. Against 24 measured levels of transition metals placed likewise, HSE06 was 0.18 eV off on average (13% of the gap). That passed our check. Against 9 measured levels in insulators, which are less surely assigned, HSE06 gave a value for 7, and was 0.54 eV off on average (8% of the insulator's calculated gap), mostly too low. That missed our marks, but beat predicting no change between like cases. Against 36 measured valence offsets at insulators, HSE06 was 0.73 eV off on average (36% of their size), mostly too low. That missed our marks, but beat predicting no change between like cases. HSE06's isotropic hyperfine couplings were a median of 22% from 9 measured ones. That missed our marks, but beat predicting no change between like cases. This stack's HSE06 barrier for electrons from Si₀.₂₅Ge₀.₇₅ into amorphous SiO₂, as a mean over its interfaces, is 0.81 eV (26%) under one laboratory's measurement. A 4×4 k-mesh moved r²SCAN's formation energies of seven defects by up to 0.03 eV (about 1%) in a stack on Si that is 12 Å wide, and a Si vacancy's by 0.18 eV (about 5%) in one of 11 Å. The search for forms had one round unless the method says two, and it can miss a lower one, above all in a glass. After one round, a harder search put some charge over 0.1 eV lower in r²SCAN in 18 of 70 random defects, by 0.55 eV on average (19% of those formation energies) and up to 1.3. After two, a third round did so in 8 of 50 others, by 0.47 eV on average (23% of those formation energies) and up to 1.0. A state with fewer than two unpaired electrons had our DFT code's light search for lower electronic states, and its standard one lowered none of 180 such states. In 139 defects, VASP's r²SCAN levels on the same structures differed by 0.02 eV on average (0.8% of the first layer's HSE06 gap). In 73 cases drawn at random, a wider search from another seed found a passivated form over 0.1 eV lower in r²SCAN for 21, by up to 3.44 eV (74% of its binding energy). In 69 cases, VASP's r²SCAN binding energy on the same structures differed by 0.03 eV on average (0.5%).", "notes": ["In HSE06's charge −1 the passivant has left the defect's own atoms, and bonds to Si10.", "In HSE06's charge −1 the named bond is still whole, and another has broken.", "The lone interstitial: In HSE06's charge +1 it brings the new bonds Ge56–H213 and Si64–H213. In HSE06's charge −1 it brings the new bond Si68–H213.", "Bare: Other charges were tried only in r²SCAN, which gave none that HSE06 took up. This cell can't show a shallow level.", "With the passivant: In HSE06's charge −1 the defect's rebonding has left Ge19 short of a bond, about 5 Å away and 3.3 Å into the Si₀.₂₅Ge₀.₇₅ from interface 2, relaxed Si₀.₂₅Ge₀.₇₅(001) under SiO₂. A carrier on such an atom counts as staying at the defect, but the place given and the model of the images don't follow it there. "], "conventions": "Edges, levels and orbitals count from each functional's own valence edge of Si₀.₂₅Ge₀.₇₅, where that layer comes nearest to the bare defect, though a lone interstitial inside that layer counts from the edge at its own place. A built-in field makes that edge vary with depth, which moves any energy that changes the charge. A binding energy is what it takes to remove the passivant, and a reaction energy is negative where passivation gives energy off. An energy at an edge or at mid-gap has the Fermi level there in Si₀.₂₅Ge₀.₇₅, and each defect in its lowest held charge. Atoms keep their numbers in the clean stack, added ones follow those, and z runs across the layers. Each near atom is at its periodic image nearest the defect, so a bond may cross the cell's edge. An IAO charge is an atom's charge in our DFT code's intrinsic atomic orbitals.", "band_edges_eV": {"HSE06": {"Si₀.₂₅Ge₀.₇₅": {"valence": 0.0, "conduction": 0.83}, "amorphous SiO₂": {"valence": -4.38, "conduction": 3.09}}, "HISS": {"Si₀.₂₅Ge₀.₇₅": {"valence": 0.0, "conduction": 1.11}, "amorphous SiO₂": {"valence": -4.92, "conduction": 3.62}}, "TASK": {"Si₀.₂₅Ge₀.₇₅": {"valence": 0.0, "conduction": 0.82}, "amorphous SiO₂": {"valence": -4.14, "conduction": 4.36}}, "r²SCAN": {"Si₀.₂₅Ge₀.₇₅": {"valence": 0.0, "conduction": 0.48}, "amorphous SiO₂": {"valence": -3.74, "conduction": 2.62}}, "G₀W₀ from HSE06, in the bulk crystal, on HSE06's scale, with no like correction to the defect's levels": {"known_error": "G₀W₀'s edges aren't shown to be better than the hybrids'. It has no vertex terms or vibrations, its gap of Si is 1.41 eV, or 26% over the 1.12 measured at room temperature, and a start from r²SCAN made seven crystals' gaps 6 to 15% narrower.", "Si₀.₂₅Ge₀.₇₅": {"valence": -0.53, "conduction": 0.48}}}, "binding_energy_eV": {"against a free H atom": {"with both in charge 0": {"HSE06": 1.16, "HISS": 1.24, "r²SCAN": 1.36}, "at the valence edge": {"HSE06": 1.64, "HISS": 1.83, "r²SCAN": 1.59}, "at mid-gap": {"HSE06": 1.27, "HISS": 1.27, "r²SCAN": 1.41}, "at the conduction edge": {"HSE06": 1.69, "HISS": 1.74, "r²SCAN": 1.65}}, "against interstitial H, as found at one place 8.6 Å into the Si₀.₂₅Ge₀.₇₅": {"at the valence edge, where HSE06 gives that the charge +1": {"HSE06": 0.53, "r²SCAN": 0.54}, "at mid-gap, where HSE06 gives that the charge −1": {"HSE06": 0.43, "r²SCAN": 0.47}, "at the conduction edge, where HSE06 gives that the charge −1": {"HSE06": 0.43, "r²SCAN": 0.47}}}, "reaction_energy_at_mid-gap_eV": {"exchanging atoms with H₂ molecules": {"HSE06": 1.0, "HISS": 0.99, "r²SCAN": 0.92}}, "effect on the gap of Si₀.₂₅Ge₀.₇₅": {"bare, it is neutral across the gap; with the passivant, it has a deep level in the gap": ["HSE06", "HISS", "TASK", "r²SCAN"]}, "lowest_held_charges_as_the_Fermi_level_rises_through_that_gap": {"bare": {"HSE06": ["0"], "HISS": ["0"], "TASK": ["0"], "r²SCAN": ["0"]}, "passivated": {"HSE06": ["+1", "−1"], "HISS": ["+1", "0", "−1"], "TASK": ["+1", "0", "−1"], "r²SCAN": ["+1", "−1"]}}, "charge_transition_levels_eV": {"bare": "No deep level was found.", "passivated": {"+1/0, which are never the lowest together in HSE06": {"HSE06": 0.48, "HISS": 0.59, "TASK": 0.26, "r²SCAN": 0.23}, "+1/−1": {"HSE06": 0.39, "HISS": 0.6, "TASK": 0.28, "r²SCAN": 0.21}, "0/−1, which are never the lowest together in HSE06": {"HSE06": 0.31, "HISS": 0.61, "TASK": 0.31, "r²SCAN": 0.18}}}, "agreement_of_the_functionals": {"spread_of_the_binding_energy_at_mid-gap": "0.14 eV, or 11% of HSE06's binding energy", "all_give_the_reaction_with_the_elements_one_sign": true}, "bare_at_mid-gap_in_HSE06": [{"charge": "0", "net_spin_moment_mu_B": 0, "atoms": [{"atom": "Si2", "bonds_angstrom": {"O168": 1.655, "Ge13": 2.406, "Ge12": 2.426, "Si7": 2.442}, "bond_angles_degrees": [102.5, 109.6, 109.8, 109.8, 111.5, 113.0], "iao_charge": 0.57, "iao_charge_in_the_clean_stack": 0.57}, {"atom": "Si7", "bonds_angstrom": {"O180": 1.681, "Si15": 2.359, "Ge16": 2.366, "Si2": 2.442}, "bond_angles_degrees": [100.2, 104.7, 106.1, 107.3, 111.5, 126.6], "iao_charge": 0.5, "iao_charge_in_the_clean_stack": 0.5}], "distances_across_the_defect_angstrom": {"Si2–Si7": 2.44}, "largest_move_of_a_host_atom_angstrom": {"within 5 Å": 0.0, "beyond": 0.01}, "included_correction_for_periodic_images_eV": 0.0}], "passivated_in_HSE06": [{"charge": "+1", "net_spin_moment_mu_B": 0, "atoms": [{"atom": "H213", "bonds_angstrom": {"Si7": 1.651, "Si2": 1.663}, "bond_angles_degrees": [169.6], "iao_charge": -0.18}, {"atom": "Si2", "bonds_angstrom": {"O168": 1.619, "H213": 1.663, "Ge13": 2.389, "Ge12": 2.403}, "bond_angles_degrees": [94.6, 96.3, 101.8, 116.6, 118.5, 119.9], "iao_charge": 0.82, "iao_charge_in_the_clean_stack": 0.57}, {"atom": "Si7", "bonds_angstrom": {"O180": 1.642, "H213": 1.651, "Ge16": 2.32, "Si15": 2.357}, "bond_angles_degrees": [91.4, 100.0, 104.1, 108.7, 112.2, 133.0], "iao_charge": 0.77, "iao_charge_in_the_clean_stack": 0.5}], "distances_across_the_defect_angstrom": {"Si2–Si7": 3.3}, "new_bonds_angstrom": {"Si2–H213": 1.66, "Si7–H213": 1.65}, "broken_bonds_angstrom": {"Si2–Si7": 3.3}, "largest_move_of_a_host_atom_angstrom": {"within 5 Å": 0.44, "beyond": 0.05}, "localised_orbitals": [{"eV": 0.86, "spin": "both", "filling": 0.0, "share_on_the_near_atoms": 0.55, "largest_shares": {"Si2": 0.12, "Si7": 0.12, "H213": 0.1, "Si15": 0.05}}], "included_correction_for_periodic_images_eV": 0.05}, {"charge": "0", "net_spin_moment_mu_B": 1, "atoms": [{"atom": "H213", "bonds_angstrom": {"Si2": 1.499}, "iao_charge": -0.15}, {"atom": "Si2", "bonds_angstrom": {"H213": 1.499, "O168": 1.646, "Ge12": 2.393, "Ge13": 2.393}, "bond_angles_degrees": [99.0, 101.9, 106.3, 113.3, 115.5, 117.7], "iao_charge": 0.72, "iao_charge_in_the_clean_stack": 0.57}, {"atom": "Si7", "bonds_angstrom": {"O180": 1.66, "Ge16": 2.325, "Si15": 2.35}, "bond_angles_degrees": [103.8, 111.1, 129.6], "iao_charge": 0.54, "iao_charge_in_the_clean_stack": 0.5}], "distances_across_the_defect_angstrom": {"Si2–Si7": 3.96}, "new_bonds_angstrom": {"Si2–H213": 1.5}, "broken_bonds_angstrom": {"Si2–Si7": 3.96}, "largest_move_of_a_host_atom_angstrom": {"within 5 Å": 1.21, "beyond": 0.09}, "hirshfeld_spins": {"Si7": 0.51, "Si15": 0.09}, "hyperfine_couplings_MHz": [{"atom": "Si7", "isotope": "Si-29", "isotropic": -436.2, "principal_values": [-554.0, -380.1, -374.4]}, {"atom": "Si15", "isotope": "Si-29", "isotropic": -81.2, "principal_values": [-99.5, -75.5, -68.7]}, {"atom": "O180", "isotope": "O-17", "isotropic": -39.9, "principal_values": [-54.0, -33.1, -32.5]}, {"atom": "Ge20", "isotope": "Ge-73", "isotropic": -27.3, "principal_values": [-31.7, -25.5, -24.7]}], "localised_orbitals": [{"eV": -0.42, "spin": "up", "filling": 1.0, "share_on_the_near_atoms": 0.48, "largest_shares": {"Si7": 0.21, "Si15": 0.06, "Ge20": 0.04, "Ge21": 0.04}}, {"eV": 1.1, "spin": "down", "filling": 0.0, "share_on_the_near_atoms": 0.58, "largest_shares": {"Si7": 0.26, "Si15": 0.08, "Ge20": 0.05, "Si28": 0.04}}], "included_correction_for_periodic_images_eV": 0.0}, {"charge": "−1", "net_spin_moment_mu_B": 0, "atoms": [{"atom": "H213", "bonds_angstrom": {"Si10": 1.508}, "iao_charge": -0.17}, {"atom": "Si2", "bonds_angstrom": {"O168": 1.661, "Ge13": 2.412, "Ge12": 2.428, "Si7": 2.428}, "bond_angles_degrees": [102.6, 108.3, 109.7, 111.7, 112.0, 112.0], "iao_charge": 0.56, "iao_charge_in_the_clean_stack": 0.57}, {"atom": "Si7", "bonds_angstrom": {"O180": 1.688, "Si15": 2.356, "Ge16": 2.367, "Si2": 2.428}, "bond_angles_degrees": [101.1, 104.5, 106.6, 107.3, 110.8, 126.0], "iao_charge": 0.49, "iao_charge_in_the_clean_stack": 0.5}, {"atom": "Si10", "bonds_angstrom": {"H213": 1.508, "O110": 1.655, "Si1": 2.301, "Ge18": 2.405}, "bond_angles_degrees": [93.9, 95.4, 101.5, 108.2, 121.8, 125.8], "iao_charge": 0.61, "iao_charge_in_the_clean_stack": 0.54}, {"atom": "Ge19", "bonds_angstrom": {"Si28": 2.427, "Ge11": 2.466, "Ge25": 2.493}, "bond_angles_degrees": [97.7, 99.3, 102.1], "iao_charge": -0.24, "iao_charge_in_the_clean_stack": -0.1}], "distances_across_the_defect_angstrom": {"Si2–Si7": 2.43}, "new_bonds_angstrom": {"Si10–H213": 1.51}, "broken_bonds_angstrom": {"Si10–Ge19": 3.24}, "largest_move_of_a_host_atom_angstrom": {"within 5 Å": 1.03, "beyond": 0.37}, "included_correction_for_periodic_images_eV": 0.0, "near_atoms_angstrom": {"Si7": [0.79, 0.56, 0.09], "Si2": [-1.05, -1.03, 0.1], "O180": [1.56, 0.42, -1.41], "O168": [-1.4, -1.43, -1.48], "Si15": [-0.04, 2.55, 1.05], "Ge16": [2.44, -0.06, 1.67], "Si126": [2.11, -0.95, -2.1], "Ge13": [-0.13, -2.89, 1.32], "Ge12": [-2.97, -0.05, 1.23], "Si138": [-0.72, -1.26, -2.92], "O161": [0.85, -1.64, -2.84], "Ge20": [-1.63, 1.45, 2.63], "O157": [2.74, -1.92, -0.95], "O111": [-0.5, 3.49, -0.22], "O194": [-0.99, 0.27, -3.4], "Ge21": [1.17, -1.62, 2.95], "Si6": [3.75, -1.34, 0.23], "H213": [-2.29, -3.47, -0.13], "O163": [4.72, -0.29, -0.53], "O172": [4.44, 1.7, -2.28], "Ge18": [-1.71, -4.26, 2.63], "O207": [3.58, 3.9, -1.17], "Si10": [-2.8, -4.72, 0.54], "Si28": [-3.06, 2.81, 4.05], "O110": [-2.25, 5.33, -0.5], "Ge11": [5.53, 2.82, 1.4], "Ge19": [-4.17, 4.38, 2.56], "Si1": [-5.02, -4.32, 0.06], "Ge25": [5.37, 5.43, 4.07]}}], "hydrogen's_vibrations_in_r²SCAN": {"charge": "−1", "stretches_with_only_that_bond's_atoms_moving_per_cm": [{"bond": "Si10–H213", "length_angstrom": 1.509, "with_H": {"harmonic": 2058, "anharmonic_fundamental": 1989}, "with_D": {"harmonic": 1480, "anharmonic_fundamental": 1445}}], "harmonic_modes_of_its_H_with_all_other_atoms_held_per_cm": [738, 809, 2031], "their_zero_point_energy_eV": {"H": 0.222, "D": 0.157}}, "higher_forms_with_the_passivant": {"charge +1": {"r²SCAN": [{"eV_higher": 0.34, "net_spin_moment_mu_B": 0, "new_bonds_angstrom": {"Si7–H213": 1.58, "Si15–H213": 1.67}, "broken_bonds_angstrom": {"Si7–Si15": 3.03}}, {"eV_higher": 0.52, "net_spin_moment_mu_B": 0, "new_bonds_angstrom": {"O180–H213": 0.99}}, {"eV_higher": 0.61, "net_spin_moment_mu_B": 0, "new_bonds_angstrom": {"O157–H213": 1.0}}, {"eV_higher": 0.65, "net_spin_moment_mu_B": 0, "new_bonds_angstrom": {"O180–H213": 0.97}}, {"eV_higher": 0.69, "net_spin_moment_mu_B": 0, "new_bonds_angstrom": {"O168–H213": 0.98}}, {"eV_higher": 0.77, "net_spin_moment_mu_B": 0, "new_bonds_angstrom": {"O111–H213": 0.97}}]}, "charge 0": {"HSE06": [{"eV_higher": 0.32, "net_spin_moment_mu_B": 1, "new_bonds_angstrom": {"Si2–H213": 1.66, "Si7–H213": 1.7}, "broken_bonds_angstrom": {"Si2–Si7": 3.35}}], "r²SCAN": [{"eV_higher": 0.09, "net_spin_moment_mu_B": 1, "new_bonds_angstrom": {"Si7–H213": 1.49}, "broken_bonds_angstrom": {"Si2–Si7": 3.98}}, {"eV_higher": 0.28, "net_spin_moment_mu_B": 1, "new_bonds_angstrom": {"Si2–H213": 1.67, "Si7–H213": 1.69}, "broken_bonds_angstrom": {"Si2–Si7": 3.36}}, {"eV_higher": 0.35, "net_spin_moment_mu_B": 1, "new_bonds_angstrom": {"O180–H213": 0.97}, "broken_bonds_angstrom": {"Si7–O180": 2.75}}]}, "charge −1": {"HSE06": [{"eV_higher": 0.19, "net_spin_moment_mu_B": 0, "new_bonds_angstrom": {"Si2–H213": 1.5}, "broken_bonds_angstrom": {"Si2–Si7": 3.31}}], "r²SCAN": [{"eV_higher": 0.14, "net_spin_moment_mu_B": 0, "new_bonds_angstrom": {"Si2–H213": 1.49}, "broken_bonds_angstrom": {"Si2–Si7": 3.34}}, {"eV_higher": 0.21, "net_spin_moment_mu_B": 0, "new_bonds_angstrom": {"Si2–H213": 1.49}, "broken_bonds_angstrom": {"Si2–Si7": 4.3}}, {"eV_higher": 0.25, "net_spin_moment_mu_B": 0, "new_bonds_angstrom": {"Si2–H213": 1.48}, "broken_bonds_angstrom": {"Si2–Si7": 5.0}}, {"eV_higher": 0.31, "net_spin_moment_mu_B": 0, "new_bonds_angstrom": {"Si7–H213": 1.48}, "broken_bonds_angstrom": {"Si2–Si7": 4.33}}, {"eV_higher": 0.37, "net_spin_moment_mu_B": 0, "new_bonds_angstrom": {"O180–H213": 0.99}, "broken_bonds_angstrom": {"Si7–O180": 3.14}}, {"eV_higher": 0.95, "net_spin_moment_mu_B": 0, "new_bonds_angstrom": {"Si2–H213": 1.65, "Si7–H213": 1.71}, "broken_bonds_angstrom": {"Si2–Si7": 3.36}}]}}, "run_times": ["r²SCAN relaxation in our DFT code, 71 runs (212 to 213 atoms): 55 to 1,174 s each on 16 vCPUs (AMD EPYC, AMD EPYC 9755, Intel Xeon, Intel Xeon 6975P-C, Intel Xeon Platinum 8488C).", "search of the defect's forms with the learned potential PET-MAD, 6 runs (212 to 213 atoms): 180 to 273 s each on 16 vCPUs (AMD EPYC, Intel Xeon).", "r²SCAN single point with a search for lower states in our DFT code, 9 runs (212 to 213 atoms): 140 to 776 s each on 16 vCPUs (AMD EPYC, Intel Xeon).", "r²SCAN rough single points on the proposed forms in our DFT code, 14 runs (212 to 213 atoms): 34 to 217 s each on 16 vCPUs (AMD EPYC, AMD EPYC 9R45, Intel Xeon, Intel Xeon 6975P-C).", "relaxations with a learned potential, and not DFT, 15 runs (212 to 213 atoms): 3 to 12 s each on one shared H100.", "HSE06 relaxation in our DFT code, 8 runs (212 to 213 atoms): 267 to 484 s each on 16 vCPUs (AMD EPYC, Intel Xeon).", "HSE06 single point with a search for lower states in our DFT code (212 atoms): 38 s on one H200.", "HSE06 single point with a search for lower states in our DFT code, 7 runs (212 to 213 atoms): 576 to 832 s each on 32 vCPUs (AMD EPYC, Intel Xeon).", "HISS single point with a search for lower states in our DFT code, 4 runs (212 to 213 atoms): 653 to 2,239 s each on 32 vCPUs (AMD EPYC, Intel Xeon).", "HISS single point with a search for lower states in our DFT code (212 atoms): 64 s on one H100.", "TASK single point with a search for lower states in our DFT code, 5 runs (212 to 213 atoms): 139 to 688 s each on 16 vCPUs (AMD EPYC, Intel Xeon, Intel Xeon 6975P-C).", "HSE06 relaxation in our DFT code, 5 runs (213 atoms): 403 to 728 s each on 32 vCPUs (AMD EPYC, Intel Xeon).", "r²SCAN displacements of hydrogen in our DFT code (213 atoms): 1,060 s on 16 vCPUs (Intel Xeon)."]}